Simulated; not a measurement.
{"series": "Os adatoms on TiN(111), with different endings", "what_changes": "the surface's ending", "about": "These values are gathered from the members' own records, and the series may have further members that aren't given here. A pair of members is compared in the methods that have both. The methods disagree on it if two put it in opposite orders, each by more than any stated margin, and it's otherwise too close to tell if one is within that margin. Signs are counted likewise. A percentage is null where the mean size is within the margin. Agreement between methods doesn't show that they're right.", "quantities": [{"quantity": "adsorption energy, in eV", "methods_and_checks": ["Plane-wave PAW in the DFT code. Sites and paths were searched on a learned potential that was corrected to each member's first method, and were converged in every semilocal one, while any hybrid's values are single points. An adsorption energy is from the clean slab and the free atom, and is negative where the atom binds. Against 26 measured adsorption energies of metal atoms, nearly all on metals, r²SCAN+rVV10's median error is 26% (0.53 eV; always guessing the measured median gives 15%), and it binds too strongly in 21. That misses our mark of 10%."], "members": [{"member": "TiN(111), with a full layer of F in the places of the next N", "note": "Its own record lists a doubt, and the adatom is only metastable on the surface. A rearranged structure has an adsorption energy of -4.74 eV in r²SCAN+rVV10.", "r²SCAN+rVV10": -3.083, "rev-vdW-DF2": -3.305, "RPBE": -2.277}, {"member": "TiN(111), with a full layer of NH in the places of the next N", "note": "Its own record lists a doubt, and the adatom is only metastable on the surface. A rearranged structure has an adsorption energy of -5.93 eV in r²SCAN+rVV10. Its lowest site has opened a bond of the surface's caps.", "r²SCAN+rVV10": -4.749, "rev-vdW-DF2": -5.223, "RPBE": -4.052}, {"member": "TiN(111), with a full layer of O in the places of the next N", "note": "Its own record lists a doubt, and the adatom is only metastable on the surface.", "r²SCAN+rVV10": -2.846, "rev-vdW-DF2": -3.236}, {"member": "bare TiN(111), ending in Ti", "note": "Its own record lists a doubt.", "rev-vdW-DF2": -8.09, "r²SCAN+rVV10": -7.629, "RPBE": -7.063}], "agreement": {"margin": 0.02, "all methods": {"on_each_member's_sign": {"agree": 4, "disagree": 0}, "on_each_pair's_order": {"agree": 6, "disagree": 0}}, "rev-vdW-DF2 against r²SCAN+rVV10": {"on_each_member's_sign": {"agree": 4, "disagree": 0}, "on_each_pair's_order": {"agree": 6, "disagree": 0}, "mean_difference": -0.387, "mean_absolute_difference_as_percent_of_the_mean_size": 8.5, "mean_absolute_difference_in_changes_between_members_as_percent_of_their_mean_size": 5.2}, "RPBE against r²SCAN+rVV10": {"on_each_member's_sign": {"agree": 3, "disagree": 0}, "on_each_pair's_order": {"agree": 3, "disagree": 0}, "mean_difference": 0.69, "mean_absolute_difference_as_percent_of_the_mean_size": 13.4, "mean_absolute_difference_in_changes_between_members_as_percent_of_their_mean_size": 5.3}}}, {"quantity": "barrier for hopping, in the easiest direction, in eV", "methods_and_checks": ["Plane-wave PAW in the DFT code. Sites and paths were searched on a learned potential that was corrected to each member's first method, and were converged in every semilocal one, while any hybrid's values are single points. A barrier for hopping is the highest saddle on the lowest route that was found from the adatom's lowest site to a copy of it, less that site's energy. On flat faces, mostly of metals, r²SCAN+rVV10's barriers have a median error of 26% against 87 measurements, which misses our mark of 20%. Only 9 of them weren't on metals."], "members": [{"member": "TiN(111), with a full layer of O in the places of the next N", "note": "Its own record lists a doubt, and the adatom is only metastable on the surface.", "r²SCAN+rVV10": 0.789, "rev-vdW-DF2": 0.911}, {"member": "bare TiN(111), ending in Ti", "note": "Its own record lists a doubt.", "rev-vdW-DF2": 0.322, "r²SCAN+rVV10": 0.37, "RPBE": 0.315}], "agreement": {"margin": 0.02, "all methods": {"on_each_member's_sign": {"agree": 2, "disagree": 0}, "on_each_pair's_order": {"agree": 1, "disagree": 0}}, "rev-vdW-DF2 against r²SCAN+rVV10": {"on_each_member's_sign": {"agree": 2, "disagree": 0}, "on_each_pair's_order": {"agree": 1, "disagree": 0}, "mean_difference": 0.037, "mean_absolute_difference_as_percent_of_the_mean_size": 14.7, "mean_absolute_difference_in_changes_between_members_as_percent_of_their_mean_size": 40.6}}}]}